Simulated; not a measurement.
{"material": "amorphous SiO₂/largely crystalline HfO₂ with an oxide layer of 75% Ba and 25% Pb", "family": "dipole layers between amorphous silica and largely crystalline hafnia", "design": {"dopant": "Pb", "codopant": "Ba", "share": 75}, "added_cations_1e14_per_cm2": {"Ba": 5.44, "Pb": 1.81}, "method": "Learned potentials made this structure. NEP89 quenched the two films, and PET-MAD relaxed them, and then, with every mass set to 25 u, melted the middle of the stack at 5000 K, held it at 3200 K for 4.5 ps, cooled it to 1400 K in 9 ps and then to 100 K, and relaxed it. r²SCAN at 500 eV (PAW, Γ point, dipole correction) then relaxed it for up to 12 steps, towards 0.12 eV/Å. Atoms tagged 0 stayed where the potentials put them, and those tagged 2 moved as one body. The undoped stacks' and crystalline oxides' values were calculated beforehand in the DFT code, with the same PAW files. A threshold shift is the vacuum step of a blank, which is the same stack with a layer of HfO₂, less this stack's.", "check_against_measurements": "This method missed its check: for six elements, differences between mean shifts were 0.32 V off, where 0.25 was allowed and predicting no change gives 0.44. That supports a large change's direction, and not its size. The other quantities are unchecked. No measured shift was compared for Ba. No measured shift was compared for Pb.", "limits": "There is no silicon channel, gate metal or fixed charge, and the layer was put at the interface by hand. The potentials have no explicit long-range electrostatics. PET-MAD's energies favour large dipoles more than r²SCAN's do, so it probably exaggerates differences between layers. The slab's free faces can set its gap. The melt's height is fixed by an assumed volume for each oxide, which the added thickness mostly repeats.", "note": "This is one small glass. Its step scatters from glass to glass by 0.6 to 1.2 V, depending on the layer, so only the mean of many is a prediction. A state's shares are as the DFT code divides it among the atoms, and another division would give other shares.", "zero_of_the_shifts": "The blank only adds HfO₂ to HfO₂, which should shift nothing, yet its vacuum step lies 0.26 ± 0.05 V from that of the stack with no layer, for an unknown cause. So the zero of these shifts is unsure by about that much, and those from the blank were mostly more negative than the measured ones.", "threshold_shift_of_all_cells_V": {"mean": -1.368, "standard_error": 0.085, "cells": 128, "mean_from_the_stack_with_no_layer": -1.103}, "r2SCAN": {"vacuum_step_hafnia_less_silica_eV": -0.01, "slab_gap_eV": 3.554, "highest_filled_state_shares": {"O": 0.74, "Si": 0.01, "Hf": 0.04, "Ba": 0.02, "Pb": 0.2}, "lowest_empty_state_shares": {"O": 0.45, "Si": 0.06, "Hf": 0.04, "Ba": 0.05, "Pb": 0.4}, "threshold_shift_V": -1.844, "largest_force_left_eV_per_angstrom": 0.19, "dopants": {"Ba": {"effective_coordination_number": 5.88, "oxygen_bond_angstrom": 2.714, "share_of_its_oxygens_on_Si": 0.47, "share_of_its_oxygens_on_Hf": 0.62}, "Pb": {"effective_coordination_number": 3.57, "oxygen_bond_angstrom": 2.368, "share_of_its_oxygens_on_Si": 0.5, "share_of_its_oxygens_on_Hf": 0.62}}, "Si_O_Si_bridges": 43, "oxygens_on_one_Si": 10, "O_O_bonds": 0}, "structure_from_the_learned_potentials": {"cell_angstrom": [10.5, 10.5, 30.0], "elements": "O O O O O O O O O O Si O O Si O Si O Si Si Si O O Si O Si Si O O O O O O O O O Si Si Si Si O O O O Si Si Si Si O O O O O O Si O Si Si Si O Si Si O O O Si O O O O O O O Hf O O Hf O O O Hf Hf O Hf O Hf Hf Hf Hf O Hf O O Hf O O O Hf Hf Hf O O O O O O O O O O O O Hf Hf O Hf Hf O O O Hf O O Hf O O O O O Hf O O O O O O Hf O O Hf O O O O Hf O Ba O Ba O O Ba Pb O O Ba Ba Pb Ba O O", "tags": "0000001010011001100101110011100000010111111100110101001010111010101111111112112222111122112121221122222111122212112212111111212121221221221122221111111111111111", "positions_angstrom": [[5.554, 1.892, 6.414], [6.562, 4.452, 5.906], [10.26, 9.547, 7.852], [0.335, 1.472, 8.97], [4.855, 10.169, 7.779], [3.696, 0.195, 5.438], [8.783, 6.552, 12.476], [0.95, 10.071, 5.525], [3.676, 0.575, 14.645], [6.982, 8.707, 7.88], [5.445, 3.518, 6.709], [3.069, 8.692, 14.708], [1.285, 4.046, 10.178], [2.313, 3.588, 6.342], [0.058, 5.784, 8.117], [3.507, 7.216, 9.821], [0.543, 5.675, 13.407], [0.138, 5.9, 6.503], [1.889, 1.726, 8.574], [3.522, 9.81, 13.63], [4.656, 7.613, 8.684], [2.455, 6.167, 9.213], [2.798, 5.935, 17.234], [8.153, 3.952, 9.848], [2.177, 0.62, 5.898], [10.296, 10.442, 9.18], [9.868, 7.004, 18.718], [3.754, 4.098, 11.373], [6.9, 1.968, 10.843], [8.821, 9.131, 5.821], [3.919, 3.954, 6.251], [5.776, 3.847, 8.298], [0.394, 7.495, 6.153], [2.238, 0.575, 7.507], [6.264, 9.827, 5.638], [6.081, 9.344, 11.682], [7.304, 8.705, 6.266], [2.519, 3.188, 10.909], [0.971, 5.485, 9.479], [0.689, 8.003, 12.317], [8.703, 0.068, 9.639], [6.274, 5.626, 10.238], [2.635, 8.476, 10.352], [5.8, 6.415, 11.523], [7.601, 5.665, 6.349], [6.919, 4.729, 9.102], [8.026, 0.758, 10.923], [4.918, 9.619, 12.775], [7.612, 5.646, 7.971], [2.099, 2.438, 12.282], [9.173, 5.46, 5.902], [9.155, 1.855, 11.497], [2.057, 3.175, 7.89], [10.387, 9.056, 6.309], [0.529, 9.885, 10.505], [5.102, 0.3, 6.295], [7.846, 5.442, 13.274], [5.566, 8.991, 8.644], [8.1, 3.97, 12.549], [1.555, 9.043, 11.413], [8.067, 3.097, 11.209], [7.103, 7.134, 5.812], [3.925, 6.046, 16.135], [1.957, 2.213, 5.476], [10.411, 6.523, 12.216], [1.336, 4.87, 5.992], [5.665, 9.628, 10.14], [4.23, 6.774, 11.25], [6.208, 5.664, 12.908], [0.114, 6.227, 10.634], [2.812, 1.892, 9.881], [7.426, 10.212, 12.001], [8.688, 3.198, 19.127], [2.617, 3.532, 14.899], [8.113, 4.704, 20.401], [1.334, 7.297, 23.029], [8.178, 5.468, 14.808], [8.073, 10.078, 20.233], [8.333, 5.932, 24.505], [10.084, 4.632, 24.134], [4.836, 2.048, 23.032], [4.836, 5.929, 24.502], [1.292, 7.913, 18.926], [6.982, 1.965, 18.771], [3.118, 2.734, 16.657], [8.5, 8.52, 19.095], [6.582, 9.881, 24.131], [6.586, 4.636, 24.132], [8.36, 7.228, 20.885], [6.573, 0.978, 20.404], [6.582, 8.408, 22.74], [1.62, 1.266, 16.311], [1.333, 2.046, 23.034], [0.013, 4.154, 19.562], [1.332, 8.737, 24.554], [8.331, 0.679, 24.509], [2.871, 9.998, 16.428], [9.925, 5.795, 20.422], [10.081, 9.883, 24.132], [3.084, 3.158, 22.748], [10.084, 3.158, 22.746], [8.33, 8.738, 24.552], [4.837, 3.489, 24.559], [3.304, 1.207, 18.236], [1.193, 6.856, 20.73], [4.894, 7.16, 20.882], [8.309, 4.183, 17.522], [4.83, 0.679, 24.504], [10.084, 8.408, 22.742], [3.083, 8.41, 22.742], [5.039, 2.82, 16.349], [8.333, 7.296, 23.027], [4.637, 8.332, 19.126], [10.47, 9.308, 19.716], [4.832, 7.297, 23.028], [3.085, 4.632, 24.134], [1.423, 1.461, 20.787], [1.334, 5.928, 24.503], [4.468, 9.262, 17.304], [6.573, 6.071, 20.362], [8.453, 1.954, 20.954], [8.727, 9.48, 17.334], [10.219, 0.388, 16.763], [2.62, 4.352, 17.72], [8.334, 3.489, 24.559], [6.634, 7.615, 18.884], [10.081, 5.88, 22.547], [9.212, 1.773, 15.837], [8.334, 2.046, 23.034], [5.188, 10.082, 19.94], [1.333, 3.486, 24.562], [3.076, 0.631, 22.548], [4.734, 1.946, 20.892], [3.084, 5.881, 22.548], [10.079, 0.63, 22.549], [3.246, 0.642, 20.144], [4.833, 8.737, 24.555], [6.581, 0.631, 22.548], [10.056, 0.607, 20.419], [2.784, 9.189, 19.735], [1.33, 0.678, 24.506], [6.585, 5.881, 22.544], [6.586, 3.159, 22.745], [3.082, 9.884, 24.132], [2.334, 9.981, 12.494], [9.937, 7.666, 15.507], [3.164, 6.843, 18.594], [3.145, 4.586, 20.307], [1.29, 9.232, 17.312], [10.429, 9.93, 15.036], [6.65, 0.876, 16.517], [6.138, 4.864, 16.929], [9.9, 1.504, 18.641], [5.53, 4.93, 19.194], [10.218, 4.181, 15.997], [0.304, 1.407, 13.59], [4.113, 2.724, 13.344], [3.045, 6.0, 13.795], [1.312, 6.508, 16.942], [6.548, 7.824, 11.71]]}, "structure_after_r2SCAN": {"cell_angstrom": [10.5, 10.5, 30.0], "elements": "O O O O O O O O O O Si O O Si O Si O Si Si Si O O Si O Si Si O O O O O O O O O Si Si Si Si O O O O Si Si Si Si O O O O O O Si O Si Si Si O Si Si O O O Si O O O O O O O Hf O O Hf O O O Hf Hf O Hf O Hf Hf Hf Hf O Hf O O Hf O O O Hf Hf Hf O O O O O O O O O O O O Hf Hf O Hf Hf O O O Hf O O Hf O O O O O Hf O O O O O O Hf O O Hf O O O O Hf O Ba O Ba O O Ba Pb O O Ba Ba Pb Ba O O", "tags": "0000001010011001100101110011100000010111111100110101001010111010101111111112112222111122112121221122222111122212112212111111212121221221221122221111111111111111", "positions_angstrom": [[5.554, 1.892, 6.414], [6.562, 4.452, 5.906], [10.26, 9.547, 7.852], [0.335, 1.472, 8.97], [4.855, 10.169, 7.779], [3.696, 0.195, 5.438], [8.82, 6.546, 12.413], [0.95, 10.071, 5.525], [3.893, 0.231, 14.629], [6.982, 8.707, 7.88], [5.445, 3.518, 6.709], [3.213, 8.365, 14.573], [1.026, 3.983, 10.151], [2.313, 3.588, 6.342], [0.058, 5.784, 8.117], [3.508, 7.115, 9.775], [0.616, 5.622, 13.263], [0.138, 5.9, 6.503], [1.889, 1.726, 8.574], [3.682, 9.525, 13.57], [4.656, 7.613, 8.684], [2.504, 5.99, 9.206], [3.135, 5.514, 17.048], [8.167, 3.944, 9.797], [2.177, 0.62, 5.898], [10.296, 10.442, 9.18], [10.321, 6.758, 18.67], [3.292, 4.018, 11.616], [6.861, 1.974, 10.775], [8.821, 9.131, 5.821], [3.919, 3.954, 6.251], [5.776, 3.847, 8.298], [0.394, 7.495, 6.153], [2.238, 0.575, 7.507], [6.264, 9.827, 5.638], [6.187, 9.254, 11.576], [7.304, 8.705, 6.266], [2.114, 3.09, 11.038], [0.948, 5.455, 9.474], [0.663, 8.069, 12.269], [8.699, 0.06, 9.601], [6.161, 5.431, 10.29], [2.575, 8.366, 10.182], [5.815, 6.421, 11.471], [7.601, 5.665, 6.349], [6.919, 4.729, 9.102], [7.987, 0.78, 10.846], [5.088, 9.306, 12.739], [7.612, 5.646, 7.971], [1.567, 2.234, 12.299], [9.173, 5.46, 5.902], [9.109, 1.86, 11.446], [2.057, 3.175, 7.89], [10.387, 9.056, 6.309], [0.585, 9.898, 10.486], [5.102, 0.3, 6.295], [7.859, 5.474, 13.227], [5.566, 8.991, 8.644], [7.983, 3.997, 12.473], [1.625, 8.968, 11.318], [8.042, 3.102, 11.162], [7.103, 7.134, 5.812], [4.478, 5.581, 16.16], [1.957, 2.213, 5.476], [10.451, 6.554, 12.177], [1.336, 4.87, 5.992], [5.676, 9.705, 10.103], [4.24, 6.764, 11.222], [6.241, 5.83, 12.913], [0.188, 6.336, 10.582], [2.686, 1.907, 9.961], [7.489, 10.177, 11.934], [9.164, 2.956, 18.809], [2.779, 3.196, 14.847], [8.448, 4.479, 20.014], [1.667, 6.996, 22.921], [8.232, 5.377, 14.736], [8.399, 9.856, 20.148], [8.666, 5.631, 24.396], [10.417, 4.331, 24.025], [5.169, 1.747, 22.924], [5.169, 5.628, 24.393], [1.661, 7.756, 19.101], [7.376, 1.773, 18.597], [3.306, 2.331, 16.584], [8.843, 8.247, 19.124], [6.915, 9.58, 24.023], [6.919, 4.335, 24.024], [8.685, 6.918, 20.799], [6.949, 0.794, 20.253], [6.915, 8.107, 22.631], [1.8, 0.846, 16.208], [1.666, 1.745, 22.925], [0.436, 3.819, 19.617], [1.665, 8.436, 24.446], [8.665, 0.378, 24.4], [3.045, 9.61, 16.356], [10.264, 5.478, 20.33], [10.415, 9.582, 24.024], [3.418, 2.857, 22.639], [10.417, 2.857, 22.637], [8.664, 8.437, 24.443], [5.17, 3.188, 24.45], [3.533, 0.796, 18.107], [1.546, 6.547, 20.733], [5.201, 6.906, 20.748], [9.103, 3.886, 17.17], [5.163, 0.378, 24.396], [10.417, 8.107, 22.634], [3.417, 8.108, 22.634], [5.216, 2.38, 16.266], [8.666, 6.995, 22.918], [4.994, 8.05, 18.99], [10.788, 9.077, 19.786], [5.166, 6.996, 22.919], [3.418, 4.331, 24.026], [1.784, 1.201, 20.667], [1.667, 5.627, 24.394], [4.704, 8.889, 17.153], [6.868, 5.775, 20.237], [8.799, 1.743, 20.823], [8.96, 9.146, 17.349], [10.409, -0.017, 16.625], [2.984, 3.97, 17.664], [8.668, 3.188, 24.45], [6.978, 7.334, 18.796], [10.414, 5.579, 22.438], [9.338, 1.178, 15.526], [8.667, 1.745, 22.925], [5.61, 9.862, 19.621], [1.666, 3.185, 24.453], [3.409, 0.33, 22.439], [5.075, 1.655, 20.765], [3.417, 5.58, 22.439], [10.412, 0.329, 22.44], [3.606, 0.378, 20.059], [5.166, 8.436, 24.447], [6.914, 0.33, 22.439], [10.382, 0.431, 20.322], [3.209, 8.906, 19.778], [1.664, 0.377, 24.398], [6.918, 5.58, 22.436], [6.919, 2.858, 22.636], [3.415, 9.583, 24.024], [2.546, 9.803, 12.387], [10.107, 7.042, 15.858], [3.285, 6.557, 18.364], [3.369, 4.291, 20.205], [1.558, 8.778, 17.315], [10.669, 9.303, 15.068], [6.741, 0.367, 16.535], [6.37, 4.363, 16.86], [10.25, 1.175, 18.468], [5.76, 4.664, 19.111], [10.482, 3.627, 15.121], [-0.026, 0.417, 13.294], [3.856, 2.321, 13.153], [3.188, 5.762, 13.871], [1.808, 5.803, 16.188], [6.69, 7.76, 11.314]]}, "run_times": ["melt and quench of 2 cells with the learned potential PET-MAD, 64 runs (160 atoms): 2,989 to 5,808 s each on 4 vCPUs (AMD EPYC, Intel Xeon).", "r²SCAN relaxation, 128 runs (160 atoms): 133 to 1,210 s each on 16 vCPUs (AMD EPYC, Intel Xeon).", "HSE06 single point, 4 runs (160 atoms): 426 to 1,100 s each on 16 vCPUs (AMD EPYC, Intel Xeon)."]}